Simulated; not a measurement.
{"formula": "V2NiIr9", "space_group": "P4/mmm", "property": "plasma frequency and Fermi velocity", "method": {"name": "r²SCAN", "program": "The DFT code and BoltzTraP2 26.3.1", "known_error": "In our tests on 28 metals, its plasma frequencies missed the measured ones by 13% in the median and were mostly too high, most of all in the magnets Fe and FeSn, at 1.7 and 2.6 times the measured."}, "notes": ["BoltzTraP2 interpolated the bands from 14178 irreducible k-points. The sums over the Fermi surface are at 300 K, without spin–orbit coupling. The plasma frequency is Drude's, unscreened. All electrons are taken to have one mean free path λ, which isn't calculated. Correlations that make electrons heavier are left out.", "These are the figures of the magnetic order that is given, and can change much with that order."], "caution": "The crystal's structure or ground state is in some doubt; see the notes after the results.", "structure": {"cell": {"a": 3.8, "c": 11.386}, "sites": [["V", "2g", 0, 0, 0.3274], ["Ni", "1a", 0, 0, 0], ["Ir", "1c", 0.5, 0.5, 0], ["Ir", "2e", 0, 0.5, 0.5], ["Ir", "2h", 0.5, 0.5, 0.3339], ["Ir", "4i", 0, 0.5, 0.1687]], "relaxed_in": "r²SCAN", "starting_structure": "a calculated one from the Alexandria database"}, "values": {"plasma_frequency_eV": 3.94, "rms_fermi_velocity_1e5_m_per_s": 2.96, "resistivity_times_mean_free_path_1e-16_ohm_m2": 11.3, "lowest_plasma_frequency_eV": 3.31, "highest_plasma_frequency_eV": 4.23, "resistivity_times_mean_free_path_along_best_axis_1e-16_ohm_m2": 9.77, "resistivity_times_mean_free_path_along_worst_axis_1e-16_ohm_m2": 16.5}, "ground_state": {"method": "r²SCAN", "program": "dft", "energy_above_hull_meV_per_atom": 29, "magnetic_order": "antiferromagnetic", "kind_of_order_is_decided_in_this_method": false}, "notes_on_the_results": {"notes": ["The plasma frequency is 4.23 eV in the ab plane and 3.31 along c, with a root mean square of 3.94. On their own k-mesh, these sums have 0.93 states per eV and atom at the Fermi level.", "The resistivity times λ is 9.77 × 10⁻¹⁶ Ω m² in the ab plane and 16.5 along c, with a harmonic mean of 11.3.", "The remaining notes are on the crystal's structure and ground state.", "The magnetic order is undecided, since the lowest states are too close to rank with confidence. DFT often gives a metal weak moments that the real one lacks, so this one's may not be real."]}, "run_times": {"this_property": ["r²SCAN single point with band energies, 102 runs (24 atoms, 400 k-points, spin-polarised): from 96 s (bands at 113 k-points) to 3.8 min (bands at 257 k-points) on 16 vCPUs (AMD EPYC), summing to 4.4 h.", "BoltzTraP2, band interpolation and Boltzmann transport, 5 runs (24 atoms): from 5 s (38 bands, 55 irreducible k-points) to 35 s (40 bands, 1,936 irreducible k-points) on 4 vCPUs (AMD EPYC), summing to 66 s.", "BoltzTraP2, band interpolation and Boltzmann transport, 2 runs (24 atoms, 40 bands): 2.1 min (5,016 irreducible k-points) and 14 min (14,178 irreducible k-points) on 32 vCPUs.", "Together these used 79 vCPU-hours."]}}